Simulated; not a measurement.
{"property": "capture of carriers at a defect's level", "host": "β-Si₃N₄", "formula": "Si3N4", "space_group": "P6_3/m", "defect": "C on a site of N next to an interstitial O", "symbol": "C_N–O_i", "level": "(-2/-3)", "lies_on": "site 2 of N's 2 kinds (3 Si at a mean 1.74 Å in the crystal)", "series": ["Capture at the levels of C_N–O_i in β-Si₃N₄", "Capture at the (-2/-3) level of C_N in β-Si₃N₄, alone and with a neighbouring defect", "Capture at the (-2/-3) level of O_i in β-Si₃N₄, alone and with a neighbouring defect"], "method": "Every value is calculated by DFT, and not measured, in our plane-wave PAW DFT code. Each is under its method's name: the screened hybrid HSE06; DD-r²SCAN, which is r²SCAN with a share of 1/ε∞ = 0.248 of unscreened exact exchange; the middle-range hybrid HISS; or plain r²SCAN, whose gap is too narrow. The cell has 168 sites, on r²SCAN's lattice, with one mean-value k-point and smooth cutoffs centred on 510 eV (HSE06 and HISS) and 540 eV (DD-r²SCAN and r²SCAN). Each charge's start came from a search of many sites, shapes and spins in r²SCAN and HSE06, on an earlier build. HSE06 relaxed those starts. To find two states that a downhill path joins, one charge's structure is then given the other charge and relaxed. Each method relaxed both states at those spins, and followed each along the line through the minima, with closed shells kept unpolarised. Lower electronic states were searched for at both minima's structures, and not at the other points. The points take a looser SCF tolerance than the default, which moved a test's energy by under 0.2 meV. Where the carrier leaves its orbital on the defect, the difference of the two curves is extended as a straight line. Levels have Kumagai and Oba's correction (Phys. Rev. B 89, 195205), and count from that method's own band edges. The ions beyond the cell are added, as a second vibration that a point charge displaces, to the relaxation energies, Huang–Rhys factors, light, barriers and cross-sections. Cross-sections follow Alkauskas, Yan and Van de Walle (Phys. Rev. B 90, 075202), on each method's anharmonic curves. All take HSE06's electron–phonon coupling with the bands within 26 meV of the edge, uncorrected for the cell's charge, and a point charge's Sommerfeld factor at HSE06's harmonic mean mass. That analysis is by our own code. There is no spin–orbit coupling, dispersion term, vibrational entropy or narrowing of the gap by vibrations.", "lab_check": {"result": "This kind missed most of the marks that were set before it was compared with measurements. Only its levels passed. The figures are HSE06's, mostly for Si, Ge and GaN, and no gate oxide or silicon nitride was checked.", "levels": "Passed in HSE06 and DD-r²SCAN, and missed in the other two. 55 of 57 were found, and missed by 0.13 eV on average (10% of the gap), and by up to 0.67. DD-r²SCAN's missed by 0.13, HISS's by 0.18 and r²SCAN's by 0.28. Differences within a host missed by 0.14 eV, which is 90% of their mean size, though those over 0.2 eV had the right sign in 93% of pairs. The only three in oxides (Ga₂O₃ and ZnO) were all about 0.4 eV too shallow (34 to 71% of their depth). HSE06's gaps of GaN and AlN are 8% too narrow, and the other hybrids' 5 to 16% too wide. Oxides' gaps may be further off.", "relaxation_energies": "Missed. 20 were too large by 0.17 eV on average (53% of the measured mean), as an offset and not a factor, and the other hybrids' were larger still. In GaN about 0.07 eV of that comes from how the measured ones are defined. Changes within a host were good to 28%, and those over 0.1 eV had the right sign in 96% of pairs. Ten phonon energies were 37% too low, largely as they leave out the ions beyond the cell.", "light": "Missed. All 16 energies were too low, by 0.45 eV on average (17%; DD-r²SCAN's missed by 12% and HISS's by 11%) and by up to 1.3 in ZnO, though changes over 0.2 eV within a host all had the right sign. Ten widths in GaN were within 11% on average, but their order was unreliable.", "cross_sections": "Missed badly. 30 of 44 got a value. The 16 that release under three times their relaxation energy were off by a median factor of 10, and by up to 10⁵. The other 14 were off by a median factor of about 6,000, and by up to 10¹⁰ or more, nearly all too low, as were all 7 at attractive centres.", "barriers": "Missed. The cross-sections' own had a value for only 11, which missed by 0.02 eV on average, or as much as their size. Of the 16 classical barriers on the curves, 8 were under 0.1 eV, and the rest were 0.12 to 2.3 eV. So a high barrier or a small cross-section here doesn't show that the real capture is slow."}, "known_error": "A random sample, of 69 levels of 25 defects, was repeated in HSE06 in a cell about twice as large, at one k-point. In gaps over 2 eV the levels moved by 0.3% of the gap on average, the relaxation energies by 1.5% of their mean and the barriers by 5% of theirs. In narrower gaps those were 1.3%, 7% and 27%, the last mostly in a few cases. Cross-sections typically moved under twofold, but at worst by over 10⁵ (in Ge). By the later, fuller set of those repeats, about one in nine distances between the minima, and one in seven Huang–Rhys factors, moved by 10% or more. Searching 26 crossings in all coordinates changed their barriers by about 20% of their mean, and lowered 5 by over 0.1 eV. In a small cell, VASP's HSE06 repeated 172 sums of the two relaxation energies to 0.3% of their mean in the wider gaps, and to 0.5% in the narrower. In one more it ended in another electronic state, and was 55% higher. A barrier that rests on an extended curve is rough. Searching 61 defects again, with three times the random moves, found a lower state at 7 of their 183 stable charges (4%).", "definitions": "Q is the mass-weighted distance along the straight line from the higher charge's minimum (x = 0) to the lower's (x = 1). A charge's relaxation energy is its energy at the other's structure above its own minimum. Its phonon energy is from the cell's curvature along Q about that minimum, and its Huang–Rhys factor counts the phonons in its relaxation. A barrier on the curves is the least classical energy at which the two states meet, with the carrier at its band's edge. Tunnelling or a crossing off the line can make a real activation energy far lower, and a repulsive centre's field adds to it. Marcus's is (released − λ)²/4λ, for the mean relaxation energy λ, where the two are within twofold. A capture is inverted if it releases more than the final charge's relaxation energy. Light's energies are vertical ones, between the level and that band's edge. They're given where they lie in the gap and both charges keep the carrier on the defect, and don't show that it glows. A width is at half height, for a Gaussian. It takes one vibration along the line for all those in the cell, and so is narrower than they would give wherever soft and stiff ones both take part. A cross-section is for direct capture by many phonons alone, into one final structure, and is the coefficient over √(3kT/m), with the density-of-states mass. It leaves out capture through excited or hydrogen-like states, other vibrations, Auger capture and light, so a real one can be far larger. The carrier is taken to be in its band, though many oxides trap holes by themselves. A host's atom between the sites, with an empty site beside it, has sometimes just swung aside by about 1 Å, with its bonds whole. A small v is a vacancy.", "notes_with_values_in_HSE06_unless_they_name_another_method": ["Some of these results are doubtful; see the notes after them."], "band_gap_eV": {"HSE06": 5.77, "DD-r²SCAN": 6.95, "HISS": 6.62, "r²SCAN": 4.99}, "level_above_valence_band_eV": {"HSE06": 3.33, "DD-r²SCAN": 3.92, "HISS": 3.8, "r²SCAN": 2.82}, "distance_between_the_minima_u½Å": {"HSE06": 5.2, "DD-r²SCAN": 5.34, "HISS": 5.37, "r²SCAN": 5.13}, "longest_move_of_an_atom_Å": {"HSE06": 0.86, "DD-r²SCAN": 0.89, "HISS": 0.89, "r²SCAN": 0.85}, "part_of_each_relaxation_energy_from_ions_beyond_the_cell_eV": 0.21, "states": [{"charge": -2, "net_spin_μB": 1, "structure_in_HSE06": "One Si lies between the sites, with 1 O at 1.60 Å and 3 N at 1.74 to 1.76 Å. One O lies between the sites, with 1 Si at 1.60 Å. One C lies on a 3-fold site of N, with 3 Si at 1.79 Å and 1 O at 2.27 Å. A 4-fold site of Si is empty, 1.01 Å from the Si, 2.62 Å from the O and 3.39 Å from the C.", "relaxation_energy_eV": {"HSE06": 1.36, "DD-r²SCAN": 1.31, "HISS": 1.31, "r²SCAN": 1.3}, "phonon_energy_meV": {"HSE06": 58, "DD-r²SCAN": 61, "HISS": 61, "r²SCAN": 58}, "Huang_Rhys_factor": {"HSE06": 22.0, "DD-r²SCAN": 20.0, "HISS": 20.0, "r²SCAN": 21.0}}, {"charge": -3, "net_spin_μB": 0, "structure_in_HSE06": "One Si lies between the sites, with 1 O at 1.65 Å and 3 N at 1.74 to 1.76 Å. One O lies between the sites, with 2 Si at 1.65 to 1.67 Å. One C lies on a 3-fold site of N, with 3 Si at 1.75 Å. A 4-fold site of Si is empty, 1.02 Å from the Si, 2.66 Å from the O and 3.44 Å from the C. Of the host's other atoms, these have drawn apart: Si–N from 1.73 to 2.61 Å.", "relaxation_energy_eV": {"HSE06": 1.6, "DD-r²SCAN": 1.67, "HISS": 1.69, "r²SCAN": 1.47}, "phonon_energy_meV": {"HSE06": 83, "DD-r²SCAN": 85, "HISS": 86, "r²SCAN": 80}, "Huang_Rhys_factor": {"HSE06": 19.0, "DD-r²SCAN": 19.0, "HISS": 19.0, "r²SCAN": 17.0}}], "electron_capture": {"reaction": "C_N–O_i(-2) + e⁻ → C_N–O_i(-3)", "centre": "repulsive", "energy_released_eV": {"HSE06": 2.44, "DD-r²SCAN": 3.03, "HISS": 2.83, "r²SCAN": 2.17}, "Marcus's_barrier_eV": {"HSE06": 0.15, "DD-r²SCAN": 0.4, "HISS": 0.29, "r²SCAN": 0.11}, "emitted_light_eV": {"HSE06": 0.84, "DD-r²SCAN": 1.37, "HISS": 1.14, "r²SCAN": 0.7}, "its_width_at_0_K_eV": {"HSE06": 0.44, "DD-r²SCAN": 0.44, "HISS": 0.44, "r²SCAN": 0.44}, "absorbed_light_that_frees_the_carrier_eV": {"HSE06": 3.8, "DD-r²SCAN": 4.34, "HISS": 4.14, "r²SCAN": 3.47}, "doubts_on_the_cross_section": "A point charge overstates the repulsion of so heavy or weakly screened a carrier.", "direct_multiphonon_cross_section_at_300_K_cm²": {"HSE06": 5.4e-23, "DD-r²SCAN": "under 1e-24", "HISS": 1.2e-24, "r²SCAN": 2.1e-22}, "in_HSE06": {"coupling_eV_per_u½Å": 0.0067, "coupling_taken_at": "C_N–O_i(-3)", "Sommerfeld_factor_at_300_K": 1.1e-05, "coefficient_at_300_K_cm³_per_s": 7.5e-16, "cross_section_cm²": {"150 K": 1.5e-24, "450 K": 3.5e-22}, "its_activation_energy_near_300_K_eV": 0.12}}, "hole_capture": {"reaction": "C_N–O_i(-3) + h⁺ → C_N–O_i(-2)", "centre": "attractive", "energy_released_eV": {"HSE06": 3.33, "DD-r²SCAN": 3.92, "HISS": 3.8, "r²SCAN": 2.82}, "barrier_on_the_curves_eV": {"HSE06": "over 2.5", "DD-r²SCAN": "over 2.5", "HISS": "over 2.5", "r²SCAN": "not found, as too few points count"}, "Marcus's_barrier_eV": {"HSE06": 0.57, "DD-r²SCAN": 0.99, "HISS": 0.87, "r²SCAN": 0.37}, "emitted_light_eV": {"HSE06": 1.97, "DD-r²SCAN": 2.61, "HISS": 2.48, "r²SCAN": 1.51}, "its_width_at_0_K_eV": {"HSE06": 0.41, "DD-r²SCAN": 0.41, "HISS": 0.41, "r²SCAN": 0.4}, "absorbed_light_that_frees_the_carrier_eV": {"HSE06": 4.93, "DD-r²SCAN": 5.59, "HISS": 5.49, "r²SCAN": 4.29}, "doubts_on_the_cross_section": "With the coupling at C_N–O_i(-3) instead, HSE06 gives 9.4e-24 cm². An attractive centre often captures much faster through its hydrogen-like states.", "direct_multiphonon_cross_section_at_300_K_cm²": {"HSE06": 8.4e-22, "DD-r²SCAN": "under 1e-24", "HISS": "under 1e-24"}, "in_HSE06": {"coupling_eV_per_u½Å": 0.073, "coupling_taken_at": "C_N–O_i(-2)", "Sommerfeld_factor_at_300_K": 62.0, "coefficient_at_300_K_cm³_per_s": 9.7e-15, "cross_section_cm²": {"150 K": 1.5e-21, "450 K": 8.9e-22}, "its_activation_energy_near_300_K_eV": -0.01}}, "agreement_between_methods": {"the_level_lies": {"in the gap's upper half": "HSE06, DD-r²SCAN, HISS and r²SCAN"}, "the_lower_barrier_on_the_curves_is": {"the electron's": "HSE06, DD-r²SCAN and HISS"}, "the_electron's_capture_is": {"inverted": "HSE06, DD-r²SCAN, HISS and r²SCAN"}, "the_hole's_capture_is": {"inverted": "HSE06, DD-r²SCAN, HISS and r²SCAN"}, "range_of_λ_among_the_hybrids_as_percent_of_its_mean": 1}, "atoms_in_HSE06": {"orbital_that_takes_the_carrier": "By Löwdin's projections at x = 0.5 and one k-point, which can make like atoms differ, it has 58% on C1 (mostly p) and 17% on O1 (mostly p), and 1% on the half of the atoms that is furthest from the defect.", "bonds_and_near_distances_that_change_most_Å_from_-2_to_-3": ["Si5–O1 2.929 → 1.670", "Si5–N5 1.742 → 2.609", "O1–C1 2.27 → 2.74", "N5–Si7 1.725 → 1.646", "N5–Si6 1.726 → 1.648", "Si1–O1 1.603 → 1.655", "Si3–C1 1.792 → 1.752"], "columns": "atom | place at x = 0, in Å from the defect's middle | move to x = 1, in Å | moments at x = 0 and 1, in μB | Bader charges likewise", "nearest_atoms": ["Si1 | 0.56 0.51 0.00 | 0.07 -0.01 0.00 | 0.01 0.00 | 3.20 3.21", "O1 | 0.54 -1.09 0.00 | 0.44 -0.02 0.00 | 0.30 0.00 | -1.42 -1.70", "C1 | -1.72 -0.94 0.00 | -0.04 -0.04 0.00 | 0.42 0.00 | -2.42 -2.87", "N1 | 2.28 0.83 0.00 | 0.07 0.09 0.00 | 0.01 0.00 | -2.39 -2.39", "N2 | -0.23 0.98 1.49 | 0.06 -0.09 -0.01 | 0.00 0.00 | -2.40 -2.40", "N3 | -0.23 0.98 -1.49 | 0.06 -0.09 0.01 | 0.00 0.00 | -2.40 -2.40", "N4 | 0.83 3.29 0.00 | 0.01 -0.02 0.00 | 0.00 0.00 | -2.30 -2.31", "Si2 | -1.35 -2.68 0.00 | -0.03 -0.01 0.00 | 0.03 0.00 | 3.14 3.13", "Si3 | -1.67 0.01 -1.52 | -0.01 -0.04 0.05 | 0.04 0.00 | 3.14 3.12", "Si4 | -1.67 0.01 1.52 | -0.01 -0.04 -0.05 | 0.04 0.00 | 3.14 3.12", "Si5 | 3.21 -2.30 0.00 | -0.74 0.43 0.00 | 0.00 0.00 | 3.19 3.20", "N5 | 4.62 -3.34 0.00 | 0.01 -0.01 0.00 | 0.00 0.00 | -2.39 -2.30", "Si6 | 4.40 -5.05 0.00 | 0.01 0.07 0.00 | 0.00 0.00 | 3.19 3.17", "Si7 | 6.21 -2.67 0.00 | -0.07 -0.02 0.00 | 0.00 0.00 | 3.19 3.17"]}, "curves_in_HSE06": {"columns": "x | Q in u½Å | the cell's energy in eV above its own minimum, of C_N–O_i(-2) | of C_N–O_i(-3). Brackets mark a point that the curve leaves out, as one charge's electrons are changing their state there or before it, and a dash one that wasn't obtained.", "points": ["-0.38 | -1.98 | 2.657 | 4.962", "-0.30 | -1.56 | 1.446 | 3.565", "-0.21 | -1.11 | 0.636 | 2.551", "-0.14 | -0.71 | 0.232 | 1.966", "0.00 | 0.00 | 0.000 | 1.398", "0.12 | 0.65 | 0.129 | 1.203", "0.25 | 1.30 | 0.421 | 1.150", "0.38 | 1.95 | 0.752 | 1.119", "0.50 | 2.60 | 1.024 | 1.027", "0.62 | 3.25 | 1.170 | 0.829", "0.75 | 3.90 | 1.175 | 0.525", "0.88 | 4.55 | 1.106 | 0.186", "1.00 | 5.20 | 1.154 | 0.000", "1.12 | 5.82 | 1.694 | 0.342", "1.15 | 5.99 | 2.023 | 0.620", "1.21 | 6.31 | 2.944 | 1.452", "1.27 | 6.58 | 4.237 | 2.671"]}, "host_crystal": {"primitive_cell_Å": ["0.0000 0.0000 -2.9061", "3.8027 -6.5865 0.0000", "-7.6055 0.0000 0.0000"], "supercell_matrix": [[0, 2, 1], [0, 1, -1], [-4, -1, 0]], "nearest_image_Å": 13.2, "means_over_directions_in_r²SCAN": {"optical_permittivity": 4.02, "static_permittivity": 7.75, "mean_longitudinal_optical_phonon_meV": 130}, "masses_of_one_band_and_valley_in_HSE06": {"electron": {"density_of_states": 0.71, "harmonic_mean": 0.47}, "hole": {"density_of_states": 1.0, "harmonic_mean": 0.96}}}, "notes_on_the_results": {"notes_with_values_in_HSE06_unless_they_name_another_method": ["C_N–O_i(-2) is never the lowest charge (a negative U), by at least 0.80 eV: -1 and -3 are equal at 4.11 eV from the valence band's edge.", "This C_N–O_i(-3) lies 0.02 eV above the lowest that was found at that charge. The level between the two charges' lowest states is at 3.31 eV from the valence band's edge.", "In the search for starts this pair at -3 lay above its separated parts at every Fermi level, so there it isn't bound, and would last only while they can't move.", "When the lowest C_N–O_i(-3) was given a hole, it relaxed to a state 0.22 eV above the lowest C_N–O_i(-2).", "In HSE06, DD-r²SCAN and HISS the bound on the hole's barrier holds only on this straight line. Two parabolas with the mean relaxation energy would cross at under half that height, so a bent path may be far lower.", "In HSE06 and r²SCAN an atom moves by over 0.6 Å, so one straight vibration describes the change only roughly.", "In DD-r²SCAN and HISS a curve has a hump between the minima, so the straight line is a poor path, and its barriers, phonon energies and cross-sections may be far off."]}, "run_times": ["HSE06 relaxation and search for lower electronic states in our DFT code, 4 runs (169 atoms): 21 to 33 s each on one H100.", "HSE06 in our DFT code: both charges' relaxations, the points of both curves, and the searches for lower electronic states (169 atoms): 175 s on one H100.", "HSE06 relaxation of the perfect supercell, and band edges in the primitive cell, in our DFT code (168 atoms): 12 s on one H200.", "HSE06 electron–phonon couplings with the band edges in our DFT code (169 atoms): 114 s on one H100.", "DD-r²SCAN in our DFT code: both charges' relaxations, the points of both curves, and the searches for lower electronic states (169 atoms): 207 s on one H100.", "DD-r²SCAN relaxation of the perfect supercell, and band edges in the primitive cell, in our DFT code (168 atoms): 16 s on one H200.", "HISS in our DFT code: both charges' relaxations, the points of both curves, and the searches for lower electronic states (169 atoms): 217 s on one H100.", "HISS relaxation of the perfect supercell, and band edges in the primitive cell, in our DFT code (168 atoms): 27 s on one H200.", "r²SCAN in our DFT code: both charges' relaxations, the points of both curves, and the searches for lower electronic states (169 atoms): 869 s on 32 vCPUs (AMD EPYC 9755).", "r²SCAN relaxation of the perfect supercell, and band edges in the primitive cell, in our DFT code (168 atoms): 9 s on 32 vCPUs (AMD EPYC)."]}